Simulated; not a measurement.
{"formula": "Mn3Fe5", "space_group": "Cmmm", "property": "magnetic ground state among collinear orders", "method": {"name": "r²SCAN", "program": "dft", "known_error": "On metals of V to Ni other than oxides and halides in our tests, it told rightly whether a magnet has a net moment or is an antiferromagnet in 82 of 96, made strong magnets' net moments 14% too large on average, and gave moments to 13 of 22 that have no magnetic order. Its competing phases and elements may have used one too. Put on one zero, their energies agreed within 0.13 meV per atom in nine of ten, but about one magnetic run in fifty ended in another state."}, "notes": ["The moments are spins alone, and a site's is that within a sphere whose radius is about 0.4 of its atom's shortest bond.", "A label such as Mn1 counts that element's sites, in the structure's order.", "Moments that are too large can reverse the polarisation's sign, as they do in iron.", "r²SCAN puts the magnetic metals Cr, Fe and Co too low in energy beside many of their compounds, so one that has been made can seem unstable, most of all where that element is among its competing phases.", "In our tests r²SCAN made most magnetic metals' net moments too large, a few by over half. A weak moment can be several times too large, and even a large one may not be real.", "r²SCAN's large moments on Mn made several metals' volumes over 5% too large in our tests."], "caution": "Some of these results are doubtful; see the notes after them.", "values": {"magnetic_order": "ferrimagnetic", "kind_of_order_is_decided_in_this_method": true, "net_moment_μB_per_formula_unit": 15.86, "magnetisation_T": 1.87, "site_moments_μB": {"Mn1": -3.41, "Mn2": 3.12, "Fe1": 2.89, "Fe2": 2.7, "Fe3": 2.75}, "spin_polarisation_at_fermi_level_percent": -55, "list_of_orders": [{"order": "the ground state's order (spins opposed in all of the Mn1–Mn2 pairs at 2.48 Å, none of the Fe1–Fe3 pairs at 2.49 Å and none of the Fe1–Mn2 pairs at 2.52 Å)", "energy_meV_per_magnetic_atom": -107}, {"order": "spins opposed in all of the Mn1–Mn2 pairs at 2.48 Å, none of the Fe1–Fe3 pairs at 2.49 Å and all of the Fe1–Mn2 pairs at 2.52 Å", "energy_meV_per_magnetic_atom": -45}, {"order": "parallel spins", "energy_meV_per_magnetic_atom": 0}, {"order": "Fe opposed to Mn (spins opposed in none of the Mn1–Mn2 pairs at 2.48 Å, none of the Fe1–Fe3 pairs at 2.49 Å and all of the Fe1–Mn2 pairs at 2.52 Å)", "energy_meV_per_magnetic_atom": 46}]}, "structure": {"cell": {"a": 7.966, "b": 8.199, "c": 3.022}, "sites": [["Mn", "2a", 0, 0, 0], ["Mn", "4h", 0.2468, 0, 0.5], ["Fe", "2b", 0.5, 0, 0], ["Fe", "4e", 0.25, 0.25, 0], ["Fe", "4j", 0, 0.2588, 0.5]], "relaxed_in": "r²SCAN", "starting_structure": "a calculated one from the Alexandria database"}, "ground_state": {"method": "r²SCAN", "program": "dft", "energy_above_hull_meV_per_atom": 83}, "notes_on_the_results": {"notes": ["By their coarse meshes of k-points, the list's energies can be several meV off.", "The polarisation is averaged over about 0.1 eV, and is negative since it favours the minority spin.", "The crystal's relaxation moved far from the starting structure.", "Spins are opposed in all of the Mn1–Mn2 pairs at 2.48 Å and in none of the Fe1–Fe3 pairs at 2.49 Å.", "This is the lowest state found from 64 collinear starts. The list's distances and energies, per Mn or Fe atom, are from rougher runs with fewer k-points, on one structure close to the final one. With the two compared states relaxed and with the full k-points, this state lies 79 meV per Mn or Fe atom below parallel spins. The list leaves out further states, from +3.9 up."]}}